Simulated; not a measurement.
{"formula": "C14H10CoN6O4", "space_group": "Cc", "property": "electric field gradients and quadrupole couplings", "method": {"name": "r²SCAN+rVV10", "program": "dft", "known_error": "In our tests on 74 crystals, none a known magnet or with a U, 83 quadrupole couplings lay typically 10% from the measured ones, but small ones can be far off, and in four salts with nearly degenerate d orbitals Fe's Mössbauer splittings were mostly 1.6 to 3 times too large."}, "notes": ["The gradients are for atoms at rest. Vzz is the tensor's principal value of largest size. A coupling is the size of eQVzz/h, for the isotope's tabulated quadrupole moment Q (Stone, IAEA, INDC(NDS)-0833, 2021). A site's number counts its element's sites in the structure's order.", "The gradients are those of the magnetic state, whose order, uneven filling of the orbitals or slight distortion can give a site a gradient or an asymmetry that the structure's symmetry forbids. Where it makes a site's atoms differ, the largest is given. An NQR line leaves out the hyperfine field of that order, which would split it.", "Our tests had no ²H, and no ¹⁴N in a molecule. Where water or a CH₃, NH₃ or NH₄ group turns, a measured coupling is an average, and can be far smaller.", "The remaining notes are on the crystal's structure and ground state.", "Without a U, the gap in r²SCAN+rVV10 of a compound with moments on an open d shell can be several times too narrow.", "r²SCAN+rVV10 can choose the wrong magnetic order, or give one to a crystal that really has none."], "caution": "Some of these results are doubtful; see the notes after them.", "values": {"sites": {"Co": {"Vzz_1e21_V_per_m2": 11.5, "asymmetry": 0.51, "Vzz_axis": "at 59° to its shortest bond (to N)", "isotope": "59Co", "quadrupole_coupling_size_MHz": 117, "highest_NQR_line_MHz": 24.4}, "C1": {"Vzz_1e21_V_per_m2": 2.61, "asymmetry": 0.34}, "C2": {"Vzz_1e21_V_per_m2": 3.5, "asymmetry": 0.28}, "C3": {"Vzz_1e21_V_per_m2": 2.55, "asymmetry": 0.38}, "C4": {"Vzz_1e21_V_per_m2": 2.91, "asymmetry": 0.08}, "C5": {"Vzz_1e21_V_per_m2": -2.19, "asymmetry": 0.26}, "C6": {"Vzz_1e21_V_per_m2": 3.15, "asymmetry": 0.07}, "C7": {"Vzz_1e21_V_per_m2": -2.67, "asymmetry": 0.09}, "C8": {"Vzz_1e21_V_per_m2": 2.51, "asymmetry": 0.56}, "C9": {"Vzz_1e21_V_per_m2": 2.43, "asymmetry": 0.49}, "C10": {"Vzz_1e21_V_per_m2": -2.65, "asymmetry": 0.1}, "C11": {"Vzz_1e21_V_per_m2": 2.93, "asymmetry": 0.07}, "C12": {"Vzz_1e21_V_per_m2": -2.23, "asymmetry": 0.34}, "C13": {"Vzz_1e21_V_per_m2": 3.64, "asymmetry": 0.35}, "C14": {"Vzz_1e21_V_per_m2": 2.84, "asymmetry": 0.1}, "O1": {"Vzz_1e21_V_per_m2": -11.8, "asymmetry": 0.44, "isotope": "17O", "quadrupole_coupling_size_MHz": 7.31, "highest_NQR_line_MHz": 2.12}, "O2": {"Vzz_1e21_V_per_m2": -10.0, "asymmetry": 0.84, "isotope": "17O", "quadrupole_coupling_size_MHz": 6.19, "highest_NQR_line_MHz": 1.68}, "O3": {"Vzz_1e21_V_per_m2": -11.6, "asymmetry": 0.47, "isotope": "17O", "quadrupole_coupling_size_MHz": 7.18, "highest_NQR_line_MHz": 2.07}, "O4": {"Vzz_1e21_V_per_m2": -9.82, "asymmetry": 0.86, "isotope": "17O", "quadrupole_coupling_size_MHz": 6.08, "highest_NQR_line_MHz": 1.65}, "N1": {"Vzz_1e21_V_per_m2": -6.32, "asymmetry": 0.77, "isotope": "14N", "quadrupole_coupling_size_MHz": 3.12, "highest_NQR_line_MHz": 2.95}, "N2": {"Vzz_1e21_V_per_m2": -9.5, "asymmetry": 0.52, "isotope": "14N", "quadrupole_coupling_size_MHz": 4.7, "highest_NQR_line_MHz": 4.14}, "N3": {"Vzz_1e21_V_per_m2": 5.31, "asymmetry": 0.91, "isotope": "14N", "quadrupole_coupling_size_MHz": 2.62, "highest_NQR_line_MHz": 2.56}, "N4": {"Vzz_1e21_V_per_m2": 5.27, "asymmetry": 0.85, "isotope": "14N", "quadrupole_coupling_size_MHz": 2.6, "highest_NQR_line_MHz": 2.5}, "N5": {"Vzz_1e21_V_per_m2": -9.5, "asymmetry": 0.49, "isotope": "14N", "quadrupole_coupling_size_MHz": 4.7, "highest_NQR_line_MHz": 4.1}, "N6": {"Vzz_1e21_V_per_m2": -6.22, "asymmetry": 0.82, "isotope": "14N", "quadrupole_coupling_size_MHz": 3.08, "highest_NQR_line_MHz": 2.94}, "H1": {"Vzz_1e21_V_per_m2": 2.94, "asymmetry": 0.06, "isotope": "2H", "quadrupole_coupling_size_MHz": 0.203, "highest_NQR_line_MHz": 0.156}, "H2": {"Vzz_1e21_V_per_m2": 2.91, "asymmetry": 0.07, "isotope": "2H", "quadrupole_coupling_size_MHz": 0.201, "highest_NQR_line_MHz": 0.154}, "H3": {"Vzz_1e21_V_per_m2": 2.84, "asymmetry": 0.05, "isotope": "2H", "quadrupole_coupling_size_MHz": 0.196, "highest_NQR_line_MHz": 0.15}, "H4": {"Vzz_1e21_V_per_m2": 2.9, "asymmetry": 0.07, "isotope": "2H", "quadrupole_coupling_size_MHz": 0.2, "highest_NQR_line_MHz": 0.154}, "H5": {"Vzz_1e21_V_per_m2": 2.55, "asymmetry": 0.18, "isotope": "2H", "quadrupole_coupling_size_MHz": 0.176, "highest_NQR_line_MHz": 0.14}, "H6": {"Vzz_1e21_V_per_m2": 2.83, "asymmetry": 0.06, "isotope": "2H", "quadrupole_coupling_size_MHz": 0.195, "highest_NQR_line_MHz": 0.149}, "H7": {"Vzz_1e21_V_per_m2": 2.87, "asymmetry": 0.06, "isotope": "2H", "quadrupole_coupling_size_MHz": 0.198, "highest_NQR_line_MHz": 0.152}, "H8": {"Vzz_1e21_V_per_m2": 2.6, "asymmetry": 0.16, "isotope": "2H", "quadrupole_coupling_size_MHz": 0.18, "highest_NQR_line_MHz": 0.142}, "H9": {"Vzz_1e21_V_per_m2": 2.87, "asymmetry": 0.06, "isotope": "2H", "quadrupole_coupling_size_MHz": 0.198, "highest_NQR_line_MHz": 0.151}, "H10": {"Vzz_1e21_V_per_m2": 2.88, "asymmetry": 0.06, "isotope": "2H", "quadrupole_coupling_size_MHz": 0.199, "highest_NQR_line_MHz": 0.152}}}, "structure": {"cell": {"a": 14.341, "b": 12.192, "c": 9.085, "beta": 108.8}, "sites": [["Co", "4a", -0.0012, 0.1268, -0.0009], ["C", "4a", 0.0039, 0.3981, 0.1941], ["C", "4a", 0.0419, 0.0397, 0.3075], ["C", "4a", 0.0841, 0.2451, 0.6833], ["C", "4a", 0.1245, 0.2972, 0.5836], ["C", "4a", 0.1321, 0.2595, 0.8426], ["C", "4a", 0.2095, 0.3633, 0.6383], ["C", "4a", 0.218, 0.3237, 0.8963], ["C", "4a", 0.2581, 0.3778, 0.7951], ["C", "4a", 0.3194, 0.014, 0.0887], ["C", "4a", 0.3309, 0.0905, 0.5336], ["C", "4a", 0.4021, 0.0579, 0.197], ["C", "4a", 0.4207, 0.1476, 0.5852], ["C", "4a", 0.4483, 0.4814, 0.2056], ["C", "4a", 0.4925, -0.0009, 0.7492], ["O", "4a", 0.0772, 0.0096, 0.4454], ["O", "4a", 0.0757, 0.1136, 0.241], ["O", "4a", 0.4116, 0.4886, 0.5678], ["O", "4a", 0.4152, 0.4057, 0.2701], ["N", "4a", 0.1111, 0.2227, 0.9713], ["N", "4a", 0.1781, 0.2589, 0.0962], ["N", "4a", 0.2424, 0.3191, 0.054], ["N", "4a", 0.27, 0.1593, 0.4276], ["N", "4a", 0.3159, 0.2512, 0.4139], ["N", "4a", 0.4066, 0.2461, 0.5081], ["H", "4a", 0.0176, 0.1969, 0.6397], ["H", "4a", 0.0547, 0.4605, 0.8346], ["H", "4a", 0.0736, 0.3549, 0.2306], ["H", "4a", 0.0893, 0.2876, 0.4597], ["H", "4a", 0.1978, 0.1479, 0.3577], ["H", "4a", 0.238, 0.403, 0.5549], ["H", "4a", 0.2495, 0.0565, 0.0497], ["H", "4a", 0.3023, 0.3519, 0.1392], ["H", "4a", 0.3222, 0.4296, 0.8391], ["H", "4a", 0.3978, 0.1391, 0.2429]], "relaxed_in": "r²SCAN+rVV10", "starting_structure": "a measured one from the Crystallography Open Database"}, "ground_state": {"method": "r²SCAN+rVV10", "program": "dft", "energy_above_hull_meV_per_atom": 239, "magnetic_order": "antiferromagnetic"}, "notes_on_the_results": {"notes": ["By Löwdin's projections, Co's d orbitals hold 7.26 electrons, and dxy + dx²−y² − (dxz + dyz)/2 − dz² is +0.40, with z along the axis of Vzz. These counts move charge from anions to cations, so they compare only between sites with like neighbours, and to about 0.03 electron. A positive imbalance makes Vzz more positive, but uneven p orbitals, which aren't counted, often outweigh it.", "Where the asymmetry is near 1, Vzz's sign and axis say little."]}, "run_times": {"this_property": ["r²SCAN+rVV10 single point with electric field gradients (70 atoms, 48 k-points, spin-polarised): 5.5 min on 16 vCPUs (AMD EPYC).", "r²SCAN+rVV10 single point (70 atoms, 48 k-points, spin-polarised): 5.5 min on 16 vCPUs (AMD EPYC).", "Together these used 2.9 vCPU-hours."]}}